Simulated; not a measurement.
{"formula": "PdSi3P4", "space_group": "I-42m", "property": "Pockels effect", "method": {"name": "r²SCAN perturbation theory for χ⁽²⁾, the Raman tensors, the Born charges and the vibrations at Γ, in a clamped cell at 0 K and at low optical frequency", "program": "The DFT code, with our own scripts for combining those by Veithen, Gonze and Ghosez's formula", "known_error": "In our tests on three crystals whose gaps in r²SCAN are under 1.5 eV, CdSe's r was 0.9 times the measured one, GaAs's 1.4 times, and CuCl's had the wrong sign."}, "notes": ["r is in Voigt's notation, with x, y and z along a, b and c. Symmetry gives the entries that aren't listed, and all change sign in the inverted crystal.", "Each largest value is over all polarisations of the light and directions of the field. The field's sense, which isn't given, is the one that makes r positive, and its parts' signs follow that.", "A field E changes the refractive index n by −n³rE/2."], "caution": "The crystal's structure or ground state is in some doubt; see the notes after the results.", "values": {"largest_r_pm_per_V": 0.49, "largest_n3r_pm_per_V": 33.3, "largest_n3r_over_the_permittivity_along_the_field_pm_per_V": 1.69, "of_the_largest_r": {"light_polarised": "at θ = 45° from z and φ = 45° from x", "field": "at θ = 84° from z and φ = −135° from x", "electrons_part_pm_per_V": 0.28, "ions_part_pm_per_V": 0.21, "clamped_permittivity_along_the_field": 19.8, "vibrations_that_give_most": [{"frequency_cm-1": 106, "part_pm_per_V": 0.79, "kinetic_energy": "42% on Pd, 33% on P and 25% on Si"}, {"frequency_cm-1": 275, "part_pm_per_V": -0.52, "kinetic_energy": "50% on P, 30% on Si and 20% on Pd"}, {"frequency_cm-1": 445, "part_pm_per_V": -0.23, "kinetic_energy": "50% on P and 49% on Si"}]}, "r_pm_per_V": {"r41": 0.49, "r63": -0.1}, "electrons_parts_pm_per_V": {"r41": 0.3, "r63": 0.32}, "ions_parts_pm_per_V": {"r41": 0.19, "r63": -0.42}, "refractive_indices_for_light_polarised": {"across c": 3.994, "along c": 4.184}}, "structure": {"cell": {"a": 5.265, "c": 10.539}, "sites": [["Pd", "2a", 0, 0, 0], ["Si", "2b", 0, 0, 0.5], ["Si", "4d", 0, 0.5, 0.25], ["P", "8i", 0.2454, 0.2454, 0.3759]], "relaxed_in": "r²SCAN", "starting_structure": "a calculated one from the Alexandria database"}, "ground_state": {"method": "r²SCAN", "program": "dft", "energy_above_hull_meV_per_atom": 39, "magnetic_order": "none"}, "notes_on_the_results": {"notes": ["The electrons' response keeps r²SCAN's own gap, which is about 0.5 eV on its k-mesh, though a mesh can miss the band edges. The cell is clamped, as above its acoustic resonances, so the part that a piezoelectric strain adds is left out.", "The product n³r is largest for about the same light and field as r.", "The ratio of n³r to the clamped permittivity along the field is largest for about the same light and field as r.", "The remaining notes are on the crystal's structure and ground state.", "In r²SCAN, a gap as narrow as this crystal's is often half the real one, or less."]}, "run_times": {"this_property": ["r²SCAN DFPT Raman tensors and χ⁽²⁾ with their ground state (8 atoms, 5×5×5 k-mesh, 13×13×13 k-mesh for the density and further k-points of its own for the field's response): 4.9 min on 16 vCPUs (AMD EPYC).", "r²SCAN DFPT Γ-point phonons, permittivity and Born charges with their ground state (8 atoms, 147 k-points, further k-points of its own for the field's response): 41 s on 16 vCPUs (Intel Xeon).", "Together these used 89 vCPU-minutes."]}}